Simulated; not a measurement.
{"reaction": "[Zn(C₃H₄N₂)(H₂O)₅]²⁺ + C₃H₄N₂ ⇌ [Zn(C₃H₄N₂)₂(H₂O)₄]²⁺ + H₂O", "what": "Binding of C₃H₄N₂, to give Zn(II) with 2 × pyrazole, at a net charge of +2", "ligand": {"name": "pyrazole", "as_a_neutral_molecule": "C₃H₄N₂", "SMILES_without_its_movable_protons,_and_with_its_donors_numbered": "c1cc[n-:1][n:2]1"}, "about": "An equilibrium in water at 25 °C and infinite dilution, of the sort that decides what wet etches, cleans and polishes dissolve and keep in solution. A complex here has one central atom, and is given in its lowest form found, with whatever number of bound waters that has. Ions and ligands are crossed to fill series, so many of these species would really precipitate, polymerise or react further, or form too slowly to be seen, and none of that is considered.", "series": ["Binding of C₃H₄N₂, to give M(II) with 2 × pyrazole, at a net charge of +2", "Binding of L, with a charge of 0, to give Zn(II) with 2 × L, at a net charge of +2", "Binding of C₃H₄N₂, to give Zn(II) with n × pyrazole, at a net charge of +2"], "method": {"solvent": "There are two models of the water, both inside a continuum. The fuller one gives each solute 12 explicit outer waters, beyond any that are bound to its centre. The other has no outer waters. The continuum has no hydrogen bonds, and hydrates small or highly charged ions too weakly, so without outer waters a reaction that neutralises charge is often too favourable by many powers of ten.", "structures": "The learned potential OrbMol-v2, with a cheap continuum and corrections from DFT, searched the number of bound waters, the donors, the protons' places, the shape and the conformation. The lowest forms were then relaxed in B3LYP-D4 by PySCF, in C-PCM water with SMD's radii, with def2-SVP on H to F, def2-TZVP on heavier atoms (less the main groups' f functions), and diffuse functions on N, chalcogens and halogens. They were ranked by their free energy in ωB97M-V, the main method, less 8 kJ/mol for each bound water, which is our estimate of its gain from outer waters. The lowest was given outer waters, as were any close second and any likely form with one or two more bound waters, which may last only among outer ones. The lowest of those was then taken, by that method and the potential's vibrations, or by DFT's own where those were in doubt. It's used in every method. The model with no outer waters uses the form from which that cluster was begun, which needn't be its own lowest. Except under its clusters, a species is described below as it is with no outer waters.", "outer_waters": "The learned potential searched about 250 arrangements of the outer waters on that form, and B3LYP-D4 relaxed the whole of the likeliest cluster in which the solute keeps its protons and ligands. Its vibrations are from one-sided differences of DFT's forces, less the potential's estimate of their anharmonic error. A solute X has the chemical potential of X(H₂O)₁₂, less that of (H₂O)₁₂ at a twelfth of the liquid's concentration. One minimum so stands for the liquid's many arrangements. Bound waters may come off as it relaxes, which leaves more than 12 outer ones, and those further ones are subtracted at water's own chemical potential. The solute's conformation isn't searched again among the waters, so it may keep an inner hydrogen bond that they would really open. A free ligand, or an ion with only water's ligands, usually has the mean of two or three independent searches. Any CCSD(T) value with outer waters is ωB97M-V's, plus what CCSD(T) changes in the reaction without them, in which each proton is for this counted as H₃O⁺ less H₂O. There is none if a species has another form among the waters.", "free_energies": "All methods share the terms for nuclear motion: a rigid rotor with B3LYP-D4's unscaled harmonic vibrations, from differences of its forces, with Grimme's free-rotor entropy for modes under about 100 cm⁻¹. Small imaginary wavenumbers, which waters' nearly free turns often give, count as real. The terms include the spin's multiplicity and the symmetry number, which for a complex and its clusters is that of its donors on the nearest ideal polyhedron, halved if it's chiral and its ligand isn't. A linear complex has the whole molecule's, if that is larger. Other forms, conformers and orbital degeneracy aren't counted. Solutes are at 1 mol/L, and water is the pure liquid.", "energies": "Final energies are single points by PySCF, in the def2-TZVPD basis with density fitting, in SMD's continuum of water at 25 °C, with SMD18's radii for Br and I and at least 2 Å for each metal. Elements past Kr have def2's scalar-relativistic core potentials, and there is no other relativity, no spin–orbit coupling and no counterpoise correction. The second continuum is C-PCM, with 1.2 times the van der Waals radii (1.32 Å for H, and at least 2.4 Å for metals) and no surface tensions. The values in a vacuum are on the same structures. There most ions with two or more negative charges don't bind their last electrons, which only the basis holds in.", "water": "With outer waters, a water molecule's chemical potential is the step from (H₂O)₁₂ to (H₂O)₁₃, by the means of about 16 searches of each. Without them, it's that of one molecule in the continuum, at 55.34 mol/L.", "properties": "Charges, spins and Wiberg's bond orders are of ωB97M-V's orbitals in SMD, in intrinsic atomic orbitals that are built on the free atoms' Hartree–Fock orbitals. The frontier levels are that calculation's too, where the lowest empty one is often a diffuse state, and the dipole is about the centre of mass.", "tests": "Of 464 species that were searched again with twice the starts, 13 came out over 14 kJ/mol lower with outer waters, which is 2.5 powers of ten in a constant, and 13 as much higher. The largest fall was 25 kJ/mol. Of 925 searches of outer waters on ions that had several, 1 ended over 25 kJ/mol above their middle one, or the lower of two. Such a stray is left out, but wouldn't be noticed in a complex with a ligand, which nearly always has only one. In 189 reactions with no outer waters, ωB97M-V/def2-QZVPPD was 2.9 kJ/mol from the main method on average (4.2% of their free energies' mean size). In 189 reactions with no outer waters, ωB97M-V by Psi4 was 0.9 kJ/mol from the main method on average (1.3% of their free energies' mean size).", "runs": "The runs below include those on rival forms, whose warnings needn't apply to the forms that are used."}, "results": [{"model": "with 12 outer waters", "equation": "[Zn(C₃H₄N₂)(H₂O)₅]²⁺ + C₃H₄N₂ ⇌ [Zn(C₃H₄N₂)₂(H₂O)₄]²⁺ + H₂O", "known_error": "Against 553 binding constants that were measured, or follow from measured constants, ωB97M-V's values with 12 outer waters were 2.5 powers of ten off on average (50% of their mean size), with a mean error of +1.8. The other methods' average misses were: PBE0-D3(BJ) 3.3, r²SCAN-D4 2.9, CCSD(T) 2.5 (on 131). Between like-charged cases that differ only in the ion or the ligand, the 2741 changes were off by 67% of their measured mean size, and 92% of the 1754 of a power of ten or more had the right sign. Within one oxidation state, the 2708 changes were off by 67% of their measured mean size, and 92% of the 1736 of a power of ten or more had the right sign. The check of ωB97M-V, whose marks were 2 powers of ten, 50% and 85%, was missed. For the 270 with a ligand that we class, like this one, as binding by one donor, the mean error was +0.3, with a standard deviation of 1.9. For the 78 with this case's charges, the mean error was +2.4, with a standard deviation of 1.8. For the 45 with this ion, the mean error was +2.7, with a standard deviation of 2.1. Too few have this ligand to give an error for those.", "scatter": "Independent searches of one solute's outer waters scatter by about 6 kJ/mol, which here is a standard deviation of about 1.5 in the value.", "log₁₀ K of binding": {"ωB97M-V": 1.5, "PBE0-D3(BJ)": 2.2, "r²SCAN-D4": 1.0}, "agreement": "The 3 methods agree in sign, and span 1.2, or 80% of ωB97M-V's value. They share the structures and the model of the water, whose errors aren't in that spread."}, {"model": "with no outer waters", "equation": "[Zn(C₃H₄N₂)(H₂O)₅]²⁺ + C₃H₄N₂ ⇌ [Zn(C₃H₄N₂)₂(H₂O)₄]²⁺ + H₂O", "known_error": "Against 553 binding constants that were measured, or follow from measured constants, ωB97M-V's values with no outer waters were 9.3 powers of ten off on average (185% of their mean size), with a mean error of +9.3. The other methods' average misses were: PBE0-D3(BJ) 10.0, r²SCAN-D4 10.1, LC-ωPBE-D3(BJ) 10.4, CCSD(T) 9.1 (on 188). Between like-charged cases that differ only in the ion or the ligand, the 2741 changes were off by 121% of their measured mean size, and 93% of the 1754 of a power of ten or more had the right sign. Within one oxidation state, the 2708 changes were off by 120% of their measured mean size, and 93% of the 1736 of a power of ten or more had the right sign. The check of ωB97M-V, whose marks were 2 powers of ten, 50% and 85%, was missed. For the 270 with a ligand that we class, like this one, as binding by one donor, the mean error was +6.9, with a standard deviation of 5.1. For the 78 with this case's charges, the mean error was +4.3, with a standard deviation of 3.5. For the 45 with this ion, the mean error was +8.0, with a standard deviation of 5.3. Too few have this ligand to give an error for those.", "log₁₀ K of binding": {"ωB97M-V": 1.5, "PBE0-D3(BJ)": 1.9, "r²SCAN-D4": 1.3, "LC-ωPBE-D3(BJ)": 2.5}, "agreement": "The 4 methods agree in sign, and span 1.2, or 80% of ωB97M-V's value. They share the structures and the model of the water, whose errors aren't in that spread.", "in_another_continuum": {"ωB97M-V in C-PCM": 2.4}}], "free_energy's_parts_kJ_per_mol": {"ωB97M-V energy in a vacuum": -91.1, "ωB97M-V SMD solvation": 60.3, "B3LYP-D4 nuclear motion, with spin and symmetry": 22.2, "total with no outer waters": -8.6, "ωB97M-V change to the model with outer waters": -0.1, "total with 12 outer waters": -8.7}, "species": [{"species": "[Zn(C₃H₄N₂)(H₂O)₅]²⁺", "spin": "singlet", "coordination_number": 6, "shape": "octahedral", "opposite_each_other": ["H₂O and H₂O", "H₂O and H₂O", "H₂O and ring N of C₃H₄N₂"], "bonds_to_the_centre": [{"donor": "ring N of C₃H₄N₂", "B3LYP-D4_lengths_Å": [2.067], "ωB97M-V_bond_orders": [0.17]}, {"donor": "H₂O", "B3LYP-D4_lengths_Å": [2.135, 2.14, 2.149, 2.153, 2.177], "ωB97M-V_bond_orders": [0.1, 0.11, 0.1, 0.1, 0.1]}], "ωB97M-V_charges_e": {"Zn": 1.56, "C₃H₄N₂": 0.09, "H₂O, on average": 0.07}, "the_ligands'_movable_protons_are_on": {"ring N": 1}, "most_positive_proton": {"on": "O", "ωB97M-V_charge_e": 0.435, "B3LYP-D4_bond_length_Å": 0.971}, "ωB97M-V_levels_eV": {"highest filled": -9.912, "lowest empty": 0.317}, "ωB97M-V_dipole_D": 11.44, "ωB97M-V_SMD_solvation_energy_kJ_per_mol": -843.6, "B3LYP-D4_zero_point_energy_kJ_per_mol": 510.8, "symmetry_number": 4, "searched": {"relaxations by the learned potential": 528, "constitutions ranked by DFT": 20, "forms that DFT began to relax": 9}, "other_forms": [{"form": "[Zn(C₃H₄N₂)(H₂O)₄]²⁺", "spin": "singlet", "shape": "trigonal bipyramidal", "donors": {"ring N of C₃H₄N₂": 1, "H₂O": 4}, "the_ligands'_movable_protons_are_on": {"ring N": 1}, "free_energy_above_it_with_no_outer_waters_kJ_per_mol": {"ωB97M-V": 10.9, "PBE0-D3(BJ)": 7.4, "r²SCAN-D4": 13.2, "LC-ωPBE-D3(BJ)": 4.9}}], "its_clusters_with_outer_waters": [{"hydrogen_bonds_given_to_the_outer_waters": 9, "hydrogen_bonds_taken_from_them": 2, "ωB97M-V_charge_on_them_e": 0.53, "B3LYP-D4_bonds_to_the_centre_Å": {"ring N of C₃H₄N₂": [2.077], "H₂O": [2.065, 2.132, 2.16, 2.205, 2.255]}, "ωB97M-V_chemical_potential_less_that_with_no_outer_waters_kJ_per_mol": -20.6}]}, {"species": "C₃H₄N₂", "spin": "singlet", "the_ligands'_movable_protons_are_on": {"ring N": 1}, "most_positive_proton": {"on": "N", "ωB97M-V_charge_e": 0.366, "B3LYP-D4_bond_length_Å": 1.018}, "ωB97M-V_most_negative_donor's_charge_e": -0.34, "ωB97M-V_levels_eV": {"highest filled": -9.419, "lowest empty": 1.356}, "ωB97M-V_dipole_D": 3.29, "ωB97M-V_SMD_solvation_energy_kJ_per_mol": -28.4, "B3LYP-D4_zero_point_energy_kJ_per_mol": 186.8, "symmetry_number": 1, "searched": {"relaxations by the learned potential": 132, "constitutions ranked by DFT": 1, "forms that DFT began to relax": 1}, "its_clusters_with_outer_waters": [{"hydrogen_bonds_given_to_the_outer_waters": 1, "hydrogen_bonds_taken_from_them": 2, "ωB97M-V_charge_on_them_e": -0.06, "ωB97M-V_chemical_potential_less_that_with_no_outer_waters_kJ_per_mol": 16.0}, {"hydrogen_bonds_given_to_the_outer_waters": 1, "hydrogen_bonds_taken_from_them": 2, "ωB97M-V_charge_on_them_e": -0.07, "ωB97M-V_chemical_potential_less_that_with_no_outer_waters_kJ_per_mol": 16.1}, {"hydrogen_bonds_given_to_the_outer_waters": 1, "hydrogen_bonds_taken_from_them": 2, "ωB97M-V_charge_on_them_e": -0.06, "ωB97M-V_chemical_potential_less_that_with_no_outer_waters_kJ_per_mol": 13.5}]}, {"species": "[Zn(C₃H₄N₂)₂(H₂O)₄]²⁺", "spin": "singlet", "coordination_number": 6, "shape": "octahedral", "opposite_each_other": ["H₂O and H₂O", "H₂O and ring N of C₃H₄N₂", "H₂O and ring N of C₃H₄N₂"], "bonds_to_the_centre": [{"donor": "ring N of C₃H₄N₂", "B3LYP-D4_lengths_Å": [2.081, 2.081], "ωB97M-V_bond_orders": [0.16, 0.16]}, {"donor": "H₂O", "B3LYP-D4_lengths_Å": [2.155, 2.166, 2.199, 2.201], "ωB97M-V_bond_orders": [0.1, 0.1, 0.09, 0.09]}], "ωB97M-V_charges_e": {"Zn": 1.55, "C₃H₄N₂, on average": 0.09, "H₂O, on average": 0.07}, "the_ligands'_movable_protons_are_on": {"ring N": 2}, "most_positive_proton": {"on": "O", "ωB97M-V_charge_e": 0.433, "B3LYP-D4_bond_length_Å": 0.971}, "ωB97M-V_levels_eV": {"highest filled": -9.888, "lowest empty": 0.332}, "ωB97M-V_dipole_D": 12.87, "ωB97M-V_SMD_solvation_energy_kJ_per_mol": -780.9, "B3LYP-D4_zero_point_energy_kJ_per_mol": 639.8, "symmetry_number": 2, "searched": {"relaxations by the learned potential": 220, "constitutions ranked by DFT": 10, "forms that DFT began to relax": 9}, "other_forms": [{"form": "[Zn(C₃H₄N₂)₂(H₂O)₃]²⁺", "spin": "singlet", "shape": "trigonal bipyramidal", "donors": {"ring N of C₃H₄N₂": 2, "H₂O": 3}, "the_ligands'_movable_protons_are_on": {"ring N": 2}, "free_energy_above_it_with_no_outer_waters_kJ_per_mol": {"ωB97M-V": 4.0, "PBE0-D3(BJ)": -0.1, "r²SCAN-D4": 4.5, "LC-ωPBE-D3(BJ)": -3.3}}, {"form": "[Zn(C₃H₄N₂)₂(H₂O)₂]²⁺", "spin": "singlet", "shape": "tetrahedral", "donors": {"ring N of C₃H₄N₂": 2, "H₂O": 2}, "the_ligands'_movable_protons_are_on": {"ring N": 2}, "free_energy_above_it_with_no_outer_waters_kJ_per_mol": {"ωB97M-V": 9.8, "PBE0-D3(BJ)": 1.1, "r²SCAN-D4": 12.7, "LC-ωPBE-D3(BJ)": -5.8}}], "B3LYP-D4_harmonic_wavenumbers_cm⁻¹": "31 38 46 52 75 85 102 112 115 120 132 142 145 153 156 165 178 178 191 194 210 242 262 276 308 360 387 390 396 506 509 550 556 607 612 645 650 696 702 783 784 894 895 923 924 937 937 957 958 1050 1052 1066 1069 1136 1139 1202 1206 1286 1287 1398 1399 1442 1442 1515 1517 1564 1565 1574 1578 1580 1584 3258 3261 3268 3269 3280 3281 3555 3561 3750 3751 3751 3753 3829 3829 3830 3830", "B3LYP-D4_atoms_Å": "Zn 0.000 0.000 0.000; C 1.329 -3.902 -0.822; C 1.745 -3.907 0.506; C 1.333 -2.661 1.016; N 0.711 -1.955 0.065; N 0.719 -2.720 -1.039; H 1.421 -4.641 -1.615; H 2.271 -4.700 1.030; H 1.457 -2.244 2.013; C 3.149 2.493 -1.303; C 3.890 1.317 -1.289; C 2.986 0.326 -0.863; N 1.783 0.866 -0.636; N 1.900 2.176 -0.907; H 3.414 3.517 -1.561; H 4.938 1.193 -1.551; H 3.144 -0.740 -0.710; O -0.645 -0.367 -2.072; O 0.398 0.411 2.078; O -0.893 2.003 -0.158; O -1.966 -0.647 0.638; H 0.922 1.212 2.241; H -1.604 -0.357 -2.226; H -1.603 2.089 -0.815; H -2.706 -0.093 0.340; H -2.197 -1.552 0.370; H 1.085 2.779 -0.797; H -0.389 0.498 2.639; H 0.292 -2.362 -1.893; H -0.269 0.231 -2.738; H -1.264 2.348 0.671", "its_clusters_with_outer_waters": [{"hydrogen_bonds_given_to_the_outer_waters": 10, "hydrogen_bonds_taken_from_them": 3, "ωB97M-V_charge_on_them_e": 0.47, "B3LYP-D4_bonds_to_the_centre_Å": {"ring N of C₃H₄N₂": [2.121, 2.132], "H₂O": [2.137, 2.164, 2.189, 2.209]}, "ωB97M-V_chemical_potential_less_that_with_no_outer_waters_kJ_per_mol": -14.5}], "the_first_cluster's_B3LYP-D4_atoms_Å": "Zn 0.000 0.000 0.000; C 1.223 -4.034 -0.816; C 1.937 -3.870 0.367; C 1.659 -2.551 0.768; N 0.837 -1.958 -0.107; N 0.588 -2.871 -1.062; H 1.119 -4.881 -1.490; H 2.569 -4.600 0.866; H 2.010 -2.004 1.640; C 3.305 2.577 -0.936; C 3.910 1.359 -1.231; C 2.937 0.394 -0.911; N 1.822 0.984 -0.458; N 2.066 2.305 -0.481; H 3.661 3.602 -1.012; H 4.913 1.192 -1.615; H 2.987 -0.689 -0.990; O -0.574 0.138 -2.107; O 0.455 0.058 2.087; O -1.202 1.833 0.280; O -1.887 -0.969 0.426; H 0.898 0.872 2.440; H -0.897 -0.712 -2.500; H -1.880 1.904 -0.431; H -2.719 -0.717 -0.044; H -1.879 -1.958 0.451; H 1.362 2.991 -0.172; H -0.334 -0.107 2.645; H -0.072 -2.670 -1.831; H 0.154 0.457 -2.698; H -1.693 1.882 1.137; O -4.196 -0.368 -0.920; H -4.938 -0.072 -0.371; H -3.860 0.435 -1.386; O -3.611 -3.030 -1.620; H -3.190 -3.348 -0.794; H -3.938 -2.133 -1.397; O -2.146 -3.654 0.736; H -1.354 -4.213 0.708; H -2.404 -3.588 1.690; O -2.087 -0.504 3.104; H -2.332 0.439 3.205; H -2.132 -0.651 2.128; O -2.829 -3.189 3.349; H -3.768 -3.326 3.547; H -2.689 -2.219 3.424; O -1.403 -2.280 -2.976; H -1.428 -2.544 -3.907; H -2.251 -2.596 -2.559; O 0.079 4.203 0.422; H -0.511 3.418 0.291; H -0.236 4.883 -0.192; O -2.775 1.689 -1.968; H -1.974 1.177 -2.249; H -2.925 2.372 -2.638; O 1.362 1.015 -3.815; H 2.236 1.082 -3.397; H 1.178 1.910 -4.140; O -0.346 4.056 3.110; H -0.365 4.864 3.644; H -0.213 4.340 2.173; O -2.384 2.246 2.737; H -1.733 2.941 3.000; H -3.244 2.692 2.708; O 1.721 2.227 3.098; H 1.042 2.938 3.175; H 2.368 2.567 2.460"}], "run_times": ["a search by a learned potential (OrbMol-v2, with a cheap continuum), with single points by B3LYP-D4 in C-PCM water in PySCF, 3 runs (3 to 25 atoms): 18 to 430 s each on 8 vCPUs (AMD EPYC).", "relaxation of the likeliest forms by B3LYP-D4 in C-PCM water, in PySCF (25 atoms): 1,013 s on 8 vCPUs (AMD EPYC).", "a search by a learned potential (OrbMol-v2, with a cheap continuum), with single points and forces by B3LYP-D4 in C-PCM water in PySCF, 2 runs (25 atoms): 518 to 627 s each on 8 vCPUs (AMD EPYC).", "relaxation of the likeliest forms by B3LYP-D4 in C-PCM water, in PySCF, 2 runs (3 to 9 atoms): 17 to 26 s each on 4 vCPUs (AMD EPYC).", "vibrations by B3LYP-D4 in C-PCM water, in PySCF, 2 runs (3 to 9 atoms): 5 to 80 s each on 4 vCPUs (AMD EPYC, Intel Xeon).", "def2-TZVPD single points in PySCF, in four functionals in SMD water, and in ωB97M-V also in C-PCM and a vacuum, 7 runs (3 to 25 atoms): 11 to 1,131 s each on 4 vCPUs (AMD EPYC, Intel Xeon).", "vibrations by B3LYP-D4 in C-PCM water, in PySCF, 5 runs (22 to 31 atoms): 539 to 1,712 s each on 16 vCPUs (AMD EPYC, Intel Xeon).", "a search of outer waters by a learned potential (OrbMol-v2, with a cheap continuum), 5 runs (45 to 67 atoms): 701 to 1,660 s each on 32 vCPUs (AMD EPYC, Intel Xeon).", "relaxation with outer waters by B3LYP-D4 in C-PCM water, in PySCF, 4 runs (45 to 61 atoms): 387 to 691 s each on 16 vCPUs (AMD EPYC, Intel Xeon).", "vibrations with outer waters by B3LYP-D4 in C-PCM water, in PySCF, 10 runs (45 to 67 atoms): 1,292 to 3,427 s each on 32 vCPUs (AMD EPYC, Intel Xeon).", "def2-TZVPD single points in PySCF, in three functionals in SMD water, 2 runs (61 to 67 atoms): 980 to 1,416 s each on 32 vCPUs (Intel Xeon).", "def2-TZVPD single points in PySCF, in three functionals in SMD water, 3 runs (45 atoms): 629 to 768 s each on 16 vCPUs (AMD EPYC).", "a search by a learned potential (OrbMol-v2, with a cheap continuum), with single points and forces by B3LYP-D4 in C-PCM water in PySCF (31 atoms): 699 s on 16 vCPUs (AMD EPYC).", "relaxation of the likeliest forms by B3LYP-D4 in C-PCM water, in PySCF (31 atoms): 1,264 s on 16 vCPUs (AMD EPYC).", "def2-TZVPD single points in PySCF, in four functionals in SMD water, and in ωB97M-V also in C-PCM and a vacuum, 3 runs (28 to 31 atoms): 740 to 1,080 s each on 8 vCPUs (AMD EPYC, Intel Xeon).", "relaxation with outer waters by B3LYP-D4 in C-PCM water, in PySCF (67 atoms): 676 s on 32 vCPUs (AMD EPYC)."]}